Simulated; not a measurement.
{"formula": "Yb4Rh7As6", "space_group": "Im-3m", "property": "orbital make-up of the electronic states", "method": {"name": "r²SCAN, with Löwdin's projections of the states", "program": "our DFT code", "known_error": "In our tests on 61 crystals, our DFT code and VASP agreed within 0.05 eV on a centre and 1 point on a share nine times in ten, but another choice of orbitals often changes a share by 10 to 60% of itself, and typically moves a centre by 0.1 eV, or by 0.3 for an early metal's d and 0.7 for a metal's p."}, "notes": ["Our DFT code projects the states on free atoms' orbitals, made orthogonal by Löwdin's method, and our own script averages over energy, so counts and shares are approximate.", "A shell's centre is the mean energy of the middle 80% of its filled states, over all its element's atoms, and its marks are the means around their 10% and 90% points. Its count includes its share of the bonds, so a formally empty shell has one too.", "Energies are from the Fermi level, and states are counted down to −12 eV, or −17 for Yb 5d, As 4s and As 4p. A shell may have gaps between its marks, so its centre is a mean and needn't be a level. Weight in a distant band can pull a mark far out, and the centre too.", "Densities of states are of both spins, and are converged to about 5%, except beside narrow peaks and in dips. Those at the Fermi level are averaged over about 0.1 eV, so beside a steep edge they take in its tail.", "The rest of the states lies in shells that aren't named, such as most elements' outer s, or in no orbital, as between the atoms. Most metals' empty p shells aren't projected on, so their neighbours' counts and shares take in part of that weight.", "The d shell of Yb is wide enough to take in part of the neighbours' states, so its weight in the filled states and at the Fermi level can be too high.", "These states are calculated without spin–orbit coupling, which would split Yb 4f.", "The remaining notes are on the crystal's structure and ground state.", "r²SCAN binds trivalent Yb too weakly, by about 0.6 eV for each Yb atom beyond its usual error, and divalent YbCl₂ by 0.4, in our tests against measurement. It also puts Yb's filled 4f levels too high, which narrows the gap of a compound of divalent Yb or closes it.", "r²SCAN can give a metal moments that are too large, or that the real one lacks, and can choose the wrong order."], "caution": "The crystal's structure or ground state is in some doubt; see the notes after the results.", "values": {"filled_shells": {"Yb 5d": {"electrons_per_atom": 2.0, "centre_eV": null, "lower_mark_eV": null, "upper_mark_eV": -1.0}, "Yb 4f": {"electrons_per_atom": 13.6, "centre_eV": -0.59, "lower_mark_eV": -1.2, "upper_mark_eV": -0.2}, "Rh 4d": {"electrons_per_atom": 8.3, "centre_eV": -2.84, "lower_mark_eV": -5.1, "upper_mark_eV": -1.1}, "As 4s": {"electrons_per_atom": 1.4, "centre_eV": -11.98, "lower_mark_eV": -13.0, "upper_mark_eV": -7.7}, "As 4p": {"electrons_per_atom": 3.4, "centre_eV": -4.25, "lower_mark_eV": -6.1, "upper_mark_eV": -1.4}}, "states_at_the_fermi_level_per_eV_per_atom": 1.45, "mean_states_per_eV_per_atom_in_ranges_from_the_fermi_level": {"−1.5 to 0 eV": 2.53, "−0.3 to 0 eV": 2.61, "0 to 0.3 eV": 0.63, "0 to 1.5 eV": 0.51}, "shares_at_the_fermi_level_percent": {"Yb 4f": 67, "Rh 4d": 18, "As 4p": 7, "Yb 5d": 5, "As 4s": 1, "the rest": 2}, "states_at_the_fermi_level_per_eV_per_atom_of_its_element": {"Yb 5d": 0.3, "Yb 4f": 4.15, "Rh 4d": 0.64, "As 4s": 0.053, "As 4p": 0.27}}, "structure": {"cell": {"a": 8.323}, "sites": [["Yb", "8c", 0.25, 0.25, 0.25], ["Rh", "2a", 0, 0, 0], ["Rh", "12d", 0.25, 0, 0.5], ["As", "12e", 0.3202, 0, 0]], "relaxed_in": "r²SCAN", "starting_structure": "a measured one from the Crystallography Open Database"}, "ground_state": {"method": "r²SCAN", "program": "our DFT code", "energy_above_hull_meV_per_atom": 0, "magnetic_order": "ferromagnetic", "kind_of_order_is_decided_in_this_method": false}, "notes_on_the_results": {"notes": ["Part of Yb 5d lies far down, among the s bands, which pull its lower mark down to −12.1 eV, and can pull its centre too, which comes out at −4.49 eV, so neither is given as a value.", "Within 1.5 eV of the Fermi level the density of states, per eV and atom and averaged over about 0.1 eV, is highest (4.64) at −0.55 eV. It stays above half of that from −0.78 to −0.18 eV. Within 1.5 eV of the Fermi level it is lowest (0.19) at the upper end of that range.", "The remaining notes are on the crystal's structure and ground state.", "The magnetic order is undecided, since the lowest states are too close to rank with confidence.", "Spin–orbit coupling takes the ground state's density of states at the Fermi level from 1.45 to 2.17 per eV per atom. So large a change may come from a sharp peak, and is then unreliable."]}, "run_times": {"this_property": ["Our DFT code, r²SCAN single point with density of states (17 atoms, 6×6×6 k-mesh, 11×11×11 k-mesh for the density of states, spin-polarised): 74 s on 16 vCPUs (AMD EPYC)."]}}